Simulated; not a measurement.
{"material": "amorphous Si₅₀Al₂₉Hf₂₁ oxide", "nominal_atomic_percent": {"Al": 10.16, "Hf": 7.36, "O": 64.97, "Si": 17.51}, "how_its_cells_were_made": "The learned potential PET-MAD-S 1.6 cooled 6 melts of about 98 atoms (starting temperature 3700 to 4500 K) at 81 to 99 K/ps, with its pressure corrected to DFT's, to 45% of their starting temperature, and then to 300 K in a few ps. VASP, in r²SCAN+rVV10 without spin, then relaxed each glass's atoms and volume at 0 K. Springs kept the hot anions from pairing. So fast a quench leaves more disorder than a real glass has, and the composition may really crystallise or unmix.", "cell": "Number 1 of 6. One cell's values scatter about the glass's.", "atoms_in_the_cell": {"Al": 10, "Hf": 7, "O": 63, "Si": 17}, "structure": {"method": "A learned potential's quench, last relaxed in r²SCAN+rVV10 by our DFT code.", "cubic_cell_side_angstrom": 10.972, "positions_angstrom": {"Al": [[9.67, 9.64, 2.28], [0.55, 8.08, 9.23], [9.35, 7.2, 0.24], [7.43, 9.61, 0.81], [6.79, 0.17, 3.56], [2.76, 1.79, 0.39], [1.47, 3.7, 2.6], [8.3, 2.69, 2.4], [0.94, 9.41, 4.59], [4.4, 5.19, 2.56]], "Hf": [[10.92, 10.72, 10.26], [2.21, 1.65, 8.48], [4.81, 5.25, 6.09], [8.35, 2.13, 5.63], [3.72, 7.93, 4.64], [1.28, 6.12, 0.84], [4.02, 4.74, 9.82]], "O": [[6.11, 10.31, 7.67], [9.19, 6.27, 6.32], [3.99, 8.35, 10.8], [3.58, 0.27, 8.34], [3.05, 10.25, 1.43], [9.91, 6.68, 1.8], [7.14, 2.81, 6.93], [9.41, 0.9, 10.88], [6.99, 4.51, 8.8], [0.68, 5.46, 6.25], [5.44, 3.77, 2.41], [7.91, 2.22, 9.43], [0.02, 10.72, 1.52], [2.69, 4.8, 2.1], [0.16, 4.56, 1.79], [4.45, 4.77, 7.97], [9.9, 2.02, 2.4], [0.7, 0.76, 3.85], [1.54, 9.16, 10.36], [7.93, 10.3, 2.42], [2.42, 5.78, 10.33], [4.71, 6.18, 1.19], [5.54, 1.91, 8.67], [10.52, 9.14, 3.63], [7.06, 10.71, 5.21], [3.1, 2.7, 7.04], [6.98, 10.9, 10.72], [3.01, 1.63, 4.65], [1.12, 3.35, 4.23], [1.27, 7.49, 7.82], [6.57, 6.04, 6.12], [4.46, 8.51, 2.88], [8.13, 6.1, 10.7], [3.22, 6.51, 6.33], [9.4, 0.75, 6.48], [9.56, 3.68, 5.67], [1.6, 7.79, 5.12], [1.52, 2.1, 1.75], [5.09, 8.83, 5.71], [7.68, 6.98, 8.34], [0.31, 0.67, 8.39], [10.3, 5.61, 4.06], [1.98, 7.8, 1.53], [9.11, 8.92, 0.7], [4.36, 1.77, 1.01], [5.59, 6.47, 9.88], [7.18, 2.19, 1.04], [1.71, 0.82, 10.39], [0.89, 1.67, 6.31], [6.47, 8.22, 0.74], [4.96, 1.05, 6.23], [7.63, 8.48, 6.3], [4.38, 6.05, 4.1], [2.7, 9.78, 4.03], [0.57, 10.07, 6.17], [7.55, 1.84, 3.76], [10.27, 9.28, 9.15], [5.12, 0.05, 3.08], [8.52, 4.39, 2.49], [10.91, 6.89, 10.41], [4.82, 3.5, 5.21], [2.86, 2.98, 9.95], [5.48, 3.75, 10.74]], "Si": [[1.61, 6.79, 6.45], [1.44, 1.89, 4.8], [7.77, 6.93, 6.73], [0.25, 1.14, 2.32], [5.21, 7.38, 0.28], [7.13, 5.97, 9.47], [9.83, 5.29, 2.57], [6.81, 2.93, 8.5], [4.0, 2.25, 5.78], [6.46, 9.59, 6.21], [10.16, 5.2, 5.61], [5.53, 2.87, 1.1], [5.08, 0.59, 7.79], [10.91, 0.39, 6.82], [2.66, 8.91, 0.55], [7.86, 1.25, 10.69], [3.88, 10.03, 2.85]]}}, "density": {"method": "The volume that VASP's r²SCAN+rVV10 gave after the learned potential's quench.", "known_error": "It was 4% from the measured density (root mean square) in 45 oxide glasses and dense films.", "g_per_cm3": 3.78}, "thermal_conductivity": {"method": "Calculated by the harmonic theory of Allen and Feldman, in r²SCAN+rVV10 without spin, by our plane-wave PAW DFT code. That relaxed the cell's atoms again at its volume, to 0.003 eV/Å, and found its force constants by perturbation theory, at 500 eV and Γ. They were interpolated to 4×4×4 wavevectors, with the long-ranged forces of the Born charges. A mode's diffusivity sums its couplings to the others by the heat flux, and we gave that sum's delta function a Gaussian's standard deviation of 1.5 meV, which is four spacings of the lower half of the modes. The modes have Bose–Einstein statistics, and the structure is frozen at every temperature. Anharmonicity, the long free paths of sound waves, any electrons' heat and a film's interfaces are left out.", "known_error": "It usually reads low, and it failed its check on films. For about 55 bulk oxide glasses at room temperature, it gave a median 0.8 of the measured value, and 0.65 to 1.1 for eight in ten. About a quarter of those were measured as diffusivities, which we multiplied by our own heat capacities. For 19 oxide and nitride films the median was 0.8 too, but that range was 0.5 to 1.6, and it predicted the changes between one laboratory's films no better than assuming none. In–Zn and In–Ga–Zn oxides read 0.45 to 0.75, and no oxide of Hf or Zr could be checked. Other temperatures are nearly unchecked, and the cold values can be much lower still, as Si₃N₄'s was at 100 K.", "at_300_k_w_per_m_k": 0.725, "along_x_y_and_z_at_300_k_w_per_m_k": [0.774, 0.677, 0.725], "by_temperature_w_per_m_k": {"100 K": 0.352, "150 K": 0.492, "200 K": 0.594, "250 K": 0.668, "300 K": 0.725, "400 K": 0.804, "500 K": 0.853, "600 K": 0.885}}, "dielectric_response": {"method": "Perturbation theory in r²SCAN+rVV10 by our DFT code, on a shifted 2×2×2 mesh, with the ions' part from the harmonic modes at Γ. One soft mode can dominate that part in a cell.", "known_error": "These weren't themselves checked against measurements. In 356 oxide cells both constants were a median 2% above those of a method in VASP, whose static constant erred by about 25% against measured oxides. That one was 1.6 to 1.8 times too high for five of nine films with much La or Zr, and only 0.4 to 0.6 of the four highest measured constants, those of Nb₂O₅, SrTa₂O₆, LaLuO₃ and a bismuth borate.", "electronic_dielectric_constant": 2.64, "static_dielectric_constant": 6.59, "mean_born_charges_e": {"Al": 2.73, "Hf": 4.23, "O": -1.79, "Si": 3.3}}, "run_times": ["r²SCAN+rVV10 relaxation, perturbation theory with a field and Allen–Feldman sums in our DFT code (97 atoms): 533 s on 16 vCPUs (AMD EPYC)."]}